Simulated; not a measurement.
{"formula": "CaSn2Te3", "space_group": "Immm", "property": "band gap", "method": {"name": "HSE06, without phonons or spin–orbit coupling, but for the values that name the coupling", "program": "dft"}, "notes": ["HSE06's band edges were sought on its k-mesh, at points where the ground state's bands lie at or near their edges, and where its own levels pointed to a narrower gap. So a place that symmetry doesn't fix is usually taken from those bands, and is only rough.", "The change that spin–orbit coupling makes to the gap is from HSE06 made self-consistent with it.", "In our tests on 16 gaps under 4 eV, HSE06 with the coupling was 0.2 eV narrower than measured on average, and it can be 1 eV narrower in an ionic crystal.", "Coordinates of k are in the reciprocal axes of the conventional cell."], "values": {"band_gap_eV": 0.89, "gap_type": "indirect", "valence_top_at": "near k = (0, 0.58, 0)", "conduction_bottom_at": "zone-boundary point k = (0.5, 0.5, 0)", "least_direct_gap_eV": 0.97, "least_direct_gap_at": "near k = (0, 0.58, 0)", "band_gap_with_spin_orbit_eV": 0.75, "gap_type_with_spin_orbit": "direct, or nearly so", "least_direct_gap_with_spin_orbit_eV": 0.75}, "structure": {"cell": {"a": 4.492, "b": 6.334, "c": 13.536}, "sites": [["Ca", "2a", 0, 0, 0], ["Sn", "4i", 0, 0, 0.3339], ["Te", "2d", 0.5, 0, 0.5], ["Te", "4j", 0.5, 0, 0.1668]], "relaxed_in": "r²SCAN+rVV10", "starting_structure": "a calculated one from the Alexandria database"}, "ground_state": {"method": "r²SCAN+rVV10", "program": "dft", "energy_above_hull_meV_per_atom": 28, "band_gap_eV": 0.71, "band_gap_with_spin_orbit_eV": 0.59, "magnetic_order": "none"}, "notes_on_the_results": {"on_the_method": {"known_error": "In our tests on 27 semiconductors to which it gave under 1 eV, HSE06 missed the measured gap by 0.2 eV on average."}}, "run_times": {"this_property": ["HSE06 single point with band energies, 2 runs (6 atoms): 12 s (32 k-points, bands at 1 k-point) and 28 s (72 k-points, bands at 5 k-points) on 16 vCPUs.", "HSE06+SOC single point with band energies (6 atoms, 32 k-points, bands at 1 k-point): 46 s on 16 vCPUs (AMD EPYC).", "Together these used 23 vCPU-minutes."]}}